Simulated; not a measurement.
{"formula": "NaAg2(HF2)F2", "space_group": "Fmm2", "property": "refractive index and optical absorption", "method": {"name": "r²SCAN by independent particles, moved to HSE06's gap, without excitons, local fields, phonons or spin–orbit coupling", "program": "dft", "known_error": "In our tests on 54 crystals with direct gaps over 1.2 eV, it missed the refractive index measured below the gap by 3% on average, while Abbe numbers were about a quarter too high, and absorption near the edge was often only half the measured."}, "notes": ["The onsets share the error of HSE06's gap. In our tests on 80 compounds of Cu or Ag, HSE06 missed the measured gap by 0.35 eV on average, and was usually too narrow.", "The remaining notes are on the crystal's structure and ground state.", "r²SCAN puts Cu's and Ag's filled d levels too high, so such a compound's gap is typically 1 to 2 eV too narrow, and can close."], "caution": "Some of these results are doubtful; see the notes after them.", "values": {"refractive_index_at_long_wavelengths": 1.57, "electronic_permittivity": 2.47, "refractive_index_at_589_nm": 1.6, "refractive_index_at_589_nm_by_polarisation": {"along a": 1.64, "along b": 1.54, "along c": 1.61}, "birefringence_at_long_wavelengths": 0.093, "birefringence_at_589_nm": 0.104, "abbe_number": 30, "onset_of_direct_absorption_at_1_per_μm_eV": 3.95, "onset_above_band_gap_eV": 1.36, "onset_of_direct_absorption_at_10_per_μm_eV": 4.82, "direct_absorption_at_589_nm_per_μm": 0, "efficiency_of_an_ideal_solar_cell_0.5_μm_thick_by_direct_absorption_percent": 0.0}, "structure": {"cell": {"a": 5.882, "b": 10.647, "c": 7.286}, "sites": [["Na", "4a", 0, 0, 0], ["Ag", "8b", 0.25, 0.25, 0.2349], ["H", "4a", 0, 0, 0.677], ["F", "8c", 0, 0.2063, 0.9838], ["F", "8d", 0.1928, 0, 0.6917]], "relaxed_in": "r²SCAN", "starting_structure": "a calculated one from the Alexandria database"}, "ground_state": {"method": "r²SCAN", "program": "dft", "energy_above_hull_meV_per_atom": 70, "magnetic_order": "none"}, "notes_on_the_results": {"notes": ["Every transition is moved up by 1.46 eV, which makes the least direct gap 3.51 eV, as in HSE06. The band gap in HSE06 is 2.59 eV, and without phonons nothing is absorbed between the two.", "The transition across r²SCAN's least direct gap, at Γ, is forbidden or nearly so: its Kane energy 2|p|²/m is under 0.01 eV. The first transition at that point whose mean Kane energy is 1 eV or more lies 2.64 eV higher.", "Direct absorption that is under 1 per μm, but can still matter in a thick piece, begins at the least direct gap of 3.51 eV.", "Some polarisation reaches 1 per μm at 3.92 eV, and at 4.16 eV all of them do, a spread of 0.24 eV. By axis, it is first reached at 3.92 eV along a, 4.16 eV along b and 3.99 eV along c.", "Up to 11 eV, the mean ε₂, smoothed by 0.1 eV, has peaks of 0.80 at 5.1 eV and 1.4 at 8.2 eV.", "Sunlight (AM1.5G) offers 5.2 mA/cm² above the band gap of 2.59 eV, of which a film 500 nm thick on a mirror, with no reflection at its front, absorbs 0.0 by direct transitions. With only the radiative loss of a perfect absorber with that gap, a film's efficiency would be 0.0%. With so indirect a gap a real film also absorbs with a phonon's help, as silicon does, and could be far more efficient.", "Spin–orbit coupling, which is left out, narrows the band gap by 0.06 eV, and may move the onsets by as much."]}, "run_times": {"this_property": ["HSE06 single point with band energies (8 atoms, 147 k-points, bands at 3 k-points): 21 s on 16 vCPUs (Intel Xeon).", "r²SCAN single point with independent-particle optics (8 atoms, 144 k-points, 36-point k-mesh for the optics, 63 bands, k·p interpolation between the k-points): 36 s on 4 vCPUs (Intel Xeon).", "r²SCAN single point with independent-particle optics (8 atoms, 144 k-points, 1 k-point for the optics, 13 empty bands): 15 s on 4 vCPUs (Intel Xeon).", "Together these used 9.0 vCPU-minutes."]}}